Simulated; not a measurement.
{"material": "amorphous Al₆₅Ca₁₉B₁₆ oxynitride with 5% N", "nominal_atomic_percent": {"Al": 27.42, "B": 6.75, "Ca": 8.01, "N": 2.89, "O": 54.93}, "how_its_cells_were_made": "The learned potential PET-MAD-S 1.6 cooled 6 melts of about 102 atoms (starting temperature 3300 to 3900 K) at 91 to 110 K/ps, with its pressure corrected to DFT's, to 45% of their starting temperature, and then to 300 K in a few ps. VASP, in r²SCAN+rVV10 without spin, then relaxed each glass's atoms and volume at 0 K. Springs kept the hot anions from pairing. So fast a quench leaves more disorder than a real glass has, and the composition may really crystallise or unmix.", "cell": "Number 5 of 6. One cell's values scatter about the glass's.", "atoms_in_the_cell": {"Al": 27, "B": 6, "Ca": 9, "N": 3, "O": 54}, "structure": {"method": "A learned potential's quench, last relaxed in r²SCAN+rVV10 by our DFT code.", "cubic_cell_side_angstrom": 10.477, "positions_angstrom": {"Al": [[1.62, 6.49, 5.29], [2.85, 8.27, 7.5], [5.28, 10.41, 8.58], [4.95, 1.83, 2.95], [9.08, 0.35, 3.45], [1.39, 9.26, 4.89], [3.49, 7.15, 10.17], [8.0, 0.19, 6.55], [5.24, 3.06, 5.59], [1.2, 2.27, 10.25], [4.39, 10.26, 4.46], [5.74, 5.26, 9.43], [7.71, 8.28, 2.54], [2.98, 6.77, 2.94], [6.57, 7.95, 8.92], [1.06, 5.49, 0.56], [2.7, 3.71, 4.29], [8.62, 6.11, 7.94], [10.46, 8.94, 7.66], [9.78, 2.92, 1.45], [6.79, 2.99, 0.62], [3.68, 9.58, 1.31], [1.16, 9.3, 10.14], [10.43, 1.26, 7.92], [10.22, 2.25, 4.91], [8.96, 7.79, 5.46], [5.07, 2.7, 8.43]], "B": [[5.07, 7.43, 2.09], [3.62, 1.05, 9.78], [10.05, 4.53, 6.42], [5.58, 9.04, 6.62], [9.14, 5.81, 1.41], [9.61, 7.4, 9.78]], "Ca": [[7.8, 3.7, 3.78], [8.59, 0.18, 10.3], [6.08, 6.6, 5.21], [7.97, 3.18, 8.25], [3.75, 3.98, 0.82], [0.27, 8.22, 2.41], [1.74, 1.1, 2.68], [2.34, 4.71, 7.77], [2.54, 1.35, 6.55]], "N": [[3.82, 7.75, 1.39], [0.32, 10.26, 8.88], [3.95, 1.3, 8.43]], "O": [[6.29, 10.33, 6.93], [2.89, 1.88, 0.17], [5.17, 8.93, 5.25], [8.19, 7.35, 9.42], [8.41, 0.9, 4.98], [0.17, 7.62, 4.99], [8.38, 6.38, 6.24], [2.34, 7.97, 4.06], [6.08, 2.76, 7.05], [6.17, 2.18, 9.69], [2.74, 6.73, 6.72], [0.16, 1.4, 0.86], [0.99, 2.56, 8.56], [9.12, 4.59, 2.0], [2.51, 5.66, 10.05], [0.76, 5.08, 6.05], [7.13, 5.26, 8.45], [1.5, 9.1, 6.7], [4.39, 4.25, 8.86], [4.19, 10.37, 10.29], [4.33, 0.12, 2.64], [8.66, 1.14, 7.91], [4.83, 6.58, 3.14], [2.56, 5.44, 4.13], [9.49, 2.11, 3.11], [1.9, 9.7, 1.22], [4.34, 9.19, 7.54], [1.29, 2.71, 4.23], [2.44, 8.28, 9.27], [9.84, 5.97, 0.13], [0.36, 1.28, 6.24], [5.99, 4.33, 4.72], [8.47, 2.7, 0.26], [0.93, 3.75, 0.77], [6.39, 2.36, 2.2], [9.66, 4.65, 7.75], [9.36, 3.65, 5.59], [3.59, 2.95, 2.87], [5.14, 6.94, 9.5], [8.73, 6.94, 2.01], [6.59, 9.6, 9.46], [6.19, 8.09, 1.79], [2.7, 0.03, 4.77], [8.47, 9.83, 2.15], [1.5, 6.38, 1.96], [6.3, 7.9, 7.15], [10.22, 7.29, 8.44], [5.12, 1.46, 4.67], [5.96, 4.57, 0.55], [9.04, 9.17, 6.62], [0.22, 10.11, 3.79], [10.19, 8.36, 0.16], [7.79, 8.13, 4.25], [3.49, 3.37, 5.87]]}}, "density": {"method": "The volume that VASP's r²SCAN+rVV10 gave after the learned potential's quench.", "known_error": "It was 4% from the measured density (root mean square) in 45 oxide glasses and dense films.", "g_per_cm3": 2.97}, "thermal_conductivity": {"method": "Calculated by the harmonic theory of Allen and Feldman, in r²SCAN+rVV10 without spin, by our plane-wave PAW DFT code. That relaxed the cell's atoms again at its volume, to 0.003 eV/Å, and found its force constants by perturbation theory, at 500 eV and Γ. They were interpolated to 4×4×4 wavevectors, with the long-ranged forces of the Born charges. A mode's diffusivity sums its couplings to the others by the heat flux, and we gave that sum's delta function a Gaussian's standard deviation of 1.4 meV, which is four spacings of the lower half of the modes. The modes have Bose–Einstein statistics, and the structure is frozen at every temperature. Anharmonicity, the long free paths of sound waves, any electrons' heat and a film's interfaces are left out.", "known_error": "It usually reads low, and it failed its check on films. For about 55 bulk oxide glasses at room temperature, it gave a median 0.8 of the measured value, and 0.65 to 1.1 for eight in ten. About a quarter of those were measured as diffusivities, which we multiplied by our own heat capacities. For 19 oxide and nitride films the median was 0.8 too, but that range was 0.5 to 1.6, and it predicted the changes between one laboratory's films no better than assuming none. In–Zn and In–Ga–Zn oxides read 0.45 to 0.75, and no oxide of Hf or Zr could be checked. Other temperatures are nearly unchecked, and the cold values can be much lower still, as Si₃N₄'s was at 100 K.", "at_300_k_w_per_m_k": 1.11, "along_x_y_and_z_at_300_k_w_per_m_k": [1.05, 1.17, 1.12], "by_temperature_w_per_m_k": {"100 K": 0.489, "150 K": 0.728, "200 K": 0.901, "250 K": 1.02, "300 K": 1.11, "400 K": 1.23, "500 K": 1.3, "600 K": 1.34}}, "dielectric_response": {"method": "Perturbation theory in r²SCAN+rVV10 by our DFT code, on a shifted 2×2×2 mesh, with the ions' part from the harmonic modes at Γ. One soft mode can dominate that part in a cell.", "known_error": "These weren't themselves checked against measurements. In 356 oxide cells both constants were a median 2% above those of a method in VASP, whose static constant erred by about 25% against measured oxides. That one was 1.6 to 1.8 times too high for five of nine films with much La or Zr, and only 0.4 to 0.6 of the four highest measured constants, those of Nb₂O₅, SrTa₂O₆, LaLuO₃ and a bismuth borate.", "electronic_dielectric_constant": 2.86, "static_dielectric_constant": 8.76, "mean_born_charges_e": {"Al": 2.64, "B": 2.19, "Ca": 2.4, "N": -2.07, "O": -1.85}}, "run_times": ["r²SCAN+rVV10 relaxation, perturbation theory with a field and Allen–Feldman sums in our DFT code (99 atoms): 401 s on 16 vCPUs (AMD EPYC)."]}